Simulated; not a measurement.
{"formula": "Pd12Cu3Sn", "space_group": "P4/mmm", "property": "orbital make-up of the electronic states", "method": {"name": "r²SCAN, with Löwdin's projections of the states", "program": "our DFT code", "known_error": "In our tests on 61 crystals, our DFT code and VASP agreed within 0.05 eV on a centre and 1 point on a share nine times in ten, but another choice of orbitals often changes a share by 10 to 60% of itself, and typically moves a centre by 0.1 eV, or by 0.3 for an early metal's d and 0.7 for a metal's p."}, "notes": ["Our DFT code projects the states on free atoms' orbitals, made orthogonal by Löwdin's method, and our own script averages over energy, so counts and shares are approximate.", "A shell's centre is the mean energy of the middle 80% of its filled states, over all its element's atoms, and its marks are the means around their 10% and 90% points. Its count includes its share of the bonds, so a formally empty shell has one too.", "Energies are from the Fermi level, and states are counted down to −12 eV, or −17 for Sn 5s and Sn 5p. A shell may have gaps between its marks, so its centre is a mean and needn't be a level. Weight in a distant band can pull a mark far out, and the centre too.", "Densities of states are of both spins, and are converged to about 5%, except beside narrow peaks and in dips. Those at the Fermi level are averaged over about 0.1 eV, so beside a steep edge they take in its tail.", "The rest of the states lies in shells that aren't named, such as most elements' outer s, or in no orbital, as between the atoms. Most metals' empty p shells aren't projected on, so their neighbours' counts and shares take in part of that weight.", "These states are calculated without spin–orbit coupling, which would split Sn 5p."], "structure": {"cell": {"a": 3.902, "c": 15.35}, "sites": [["Pd", "1a", 0, 0, 0], ["Pd", "1b", 0, 0, 0.5], ["Pd", "2g", 0, 0, 0.2437], ["Pd", "4i", 0, 0.5, 0.1217], ["Pd", "4i", 0, 0.5, 0.3674], ["Cu", "1c", 0.5, 0.5, 0], ["Cu", "2h", 0.5, 0.5, 0.2443], ["Sn", "1d", 0.5, 0.5, 0.5]], "relaxed_in": "r²SCAN", "starting_structure": "a calculated one from the Alexandria database"}, "values": {"filled_shells": {"Pd 4d": {"electrons_per_atom": 9.3, "centre_eV": -2.66, "lower_mark_eV": -4.7, "upper_mark_eV": -0.7}, "Cu 3d": {"electrons_per_atom": 9.8, "centre_eV": -2.06, "lower_mark_eV": -3.7, "upper_mark_eV": -0.8}, "Sn 5s": {"electrons_per_atom": 1.3, "centre_eV": -8.07, "lower_mark_eV": -9.7, "upper_mark_eV": -1.4}, "Sn 5p": {"electrons_per_atom": 2.4, "centre_eV": -4.34, "lower_mark_eV": -6.0, "upper_mark_eV": -1.3}}, "states_at_the_fermi_level_per_eV_per_atom": 1.05, "mean_states_per_eV_per_atom_in_ranges_from_the_fermi_level": {"−1.5 to 0 eV": 1.69, "−0.3 to 0 eV": 1.07, "0 to 0.3 eV": 0.74, "0 to 1.5 eV": 0.36}, "shares_at_the_fermi_level_percent": {"Pd 4d": 83, "Cu 3d": 4, "Sn 5p": 1, "Sn 5s": 1, "the rest": 11}, "states_at_the_fermi_level_per_eV_per_atom_of_its_element": {"Pd 4d": 1.16, "Cu 3d": 0.22, "Sn 5s": 0.16, "Sn 5p": 0.25}}, "ground_state": {"method": "r²SCAN", "program": "our DFT code", "energy_above_hull_meV_per_atom": 27, "magnetic_order": "none"}, "notes_on_the_results": {"notes": ["Within 1.5 eV of the Fermi level the density of states, per eV and atom and averaged over about 0.1 eV, is highest (2.48) at −0.70 eV. Within 1.5 eV of the Fermi level it is lowest (0.19) at the upper end of that range."]}, "run_times": {"this_property": ["Our DFT code, r²SCAN single point with density of states (16 atoms, 243 k-points, 1,445-point k-mesh for the density of states): 72 s on 16 vCPUs (Intel Xeon)."]}}